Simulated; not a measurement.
{"formula": "BaZnBi2", "space_group": "I4/mmm", "property": "core-level shift in X-ray photoemission", "of": {"line": "Zn 2p", "reference": "zinc, in space group 194"}, "method": {"name": "r²SCAN without spin–orbit coupling, with a core electron lifted to the Fermi level on one atom in a supercell of 72 atoms, and the valence electrons relaxed (ΔSCF). Our own script subtracts the reference crystal's result", "program": "VASP 6.6.1", "known_error": "In our tests on 43 lines of metals it missed the measured shifts by 0.3 eV on average, and Pd's and Pt's in intermetallics were about 0.6 too high."}, "notes": ["A positive shift is a higher binding energy than the reference's. The initial-state part is from the level's depth in the ground state, and the screening part is positive where the hole is screened less well than in the reference. Satellites, vibrations and surfaces are left out.", "The level's depth is from the crystal's own cell, and the screening part from two runs of the supercell with the same settings, with the hole and without. There the hole's atom is a species of its own, and the others may have softer PAW files.", "The reference was calculated at its measured structure."], "values": {"binding_energy_from_the_fermi_level_eV": 1021.95, "binding_energy_shift_eV": 0.15, "initial_state_part_eV": -0.26, "screening_part_eV": 0.41, "counted_from": "the Fermi level", "reference_counted_from": "the Fermi level"}, "structure": {"cell": {"a": 4.608, "c": 23.812}, "sites": [["Ba", "4e", 0, 0, 0.1196], ["Zn", "4d", 0, 0.5, 0.25], ["Bi", "4c", 0, 0.5, 0], ["Bi", "4e", 0, 0, 0.3197]], "relaxed_in": "r²SCAN+rVV10", "starting_structure": "a calculated one from the Materials Project"}, "ground_state": {"method": "r²SCAN+rVV10", "program": "our DFT code", "energy_above_hull_meV_per_atom": 1, "magnetic_order": "none"}, "run_times": {"this_property": ["VASP, r²SCAN ground state with its core levels, 2 runs: 24 s (2 atoms, 8,750 k-points) and 3.5 min (8 atoms, 512 k-points) on 16 vCPUs (AMD EPYC).", "VASP, r²SCAN ΔSCF core-level binding energy from a ground state and a core-hole run, 2 runs: 4.3 min (36 atoms, 4×4×4 k-mesh) and 19 min (72 atoms, 16 k-points) on 16 vCPUs (AMD EPYC).", "Together these used 7.3 vCPU-hours.", "Its runs, timed or not, include those on its reference."]}}